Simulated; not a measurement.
{"formula": "Gd7CoI12", "space_group": "P1", "property": "Mössbauer parameters", "of": {"nucleus": "155Gd"}, "method": {"name": "r²SCAN+rVV10", "program": "dft", "known_error": "In our tests its isomer shifts missed 17 measured ones by 0.02 mm/s on average, of a range of 0.7."}, "notes": ["The parameters are for atoms at rest. Velocities are for the γ ray of 86.5 keV. The coupling is eQVzz, for the ground level's tabulated quadrupole moment Q of +1270 mb (Stone, IAEA, INDC(NDS)-0833, 2021). A site's number counts its element's sites in the structure's order.", "The isomer shift is against a source in SmPd₃, from the density at the nucleus by a straight line that is fitted to the measured shifts of 17 sites. Thirteen of those sites are in closely related silicides, and none is in an oxide. In our tests on three metals, Vzz was 0.4 to 1.6 times the measured one.", "Spin–orbit coupling is left out, which can move the gradients at and beside Gd and I. In our tests it moved some heavy elements' by next to nothing, and Bi's in Bi₂Se₃ by over half.", "The gradients are those of the magnetic state, whose order, uneven filling of the orbitals or slight distortion can give a site a gradient or an asymmetry that the structure's symmetry forbids.", "The remaining notes are on the crystal's structure and ground state.", "Without a U, the gap in r²SCAN+rVV10 of a compound with moments on an open d shell can be several times too narrow.", "r²SCAN+rVV10 can choose the wrong magnetic order, or give one to a crystal that really has none."], "caution": "The crystal's structure or ground state is in some doubt; see the notes after the results.", "structure": {"cell": {"a": 9.592, "b": 9.616, "c": 9.651, "alpha": 107.54, "beta": 107.38, "gamma": 107.6}, "sites": [["Gd", "1a", 0, 0, 0], ["Gd", "1a", 0.0603, 0.6032, 0.202], ["Gd", "1a", 0.1342, 0.3341, 0.4107], ["Gd", "1a", 0.3268, 0.3993, 0.1318], ["Gd", "1a", 0.5565, 0.828, 0.6244], ["Gd", "1a", 0.7354, 0.2028, 0.0707], ["Gd", "1a", 0.9232, 0.2623, 0.7938], ["Co", "1a", 0.0328, 0.3027, 0.1059], ["I", "1a", 0.109, 0.9843, 0.3324], ["I", "1a", 0.1958, 0.6987, 0.5765], ["I", "1a", 0.2621, 0.3836, 0.7874], ["I", "1a", 0.353, 0.0726, 0.0299], ["I", "1a", 0.4269, 0.7766, 0.266], ["I", "1a", 0.5071, 0.4673, 0.4968], ["I", "1a", 0.5535, 0.1604, 0.7125], ["I", "1a", 0.6401, 0.8277, 0.957], ["I", "1a", 0.7121, 0.5322, 0.179], ["I", "1a", 0.799, 0.2273, 0.4204], ["I", "1a", 0.8906, 0.9078, 0.6265], ["I", "1a", 0.9598, 0.6218, 0.8725]], "relaxed_in": "r²SCAN+rVV10", "starting_structure": "a calculated one from the Open Quantum Materials Database"}, "values": {"sites": {"Gd1": {"isomer_shift_mm_per_s": 0.47, "quadrupole_coupling_mm_per_s": -4.5, "Vzz_1e21_V_per_m2": -10.2, "asymmetry": 0.49, "Vzz_axis": "towards a neighbouring Co"}, "Gd2": {"isomer_shift_mm_per_s": 0.45, "quadrupole_coupling_mm_per_s": -4.36, "Vzz_1e21_V_per_m2": -9.9, "asymmetry": 0.61, "Vzz_axis": "towards a neighbouring Co"}, "Gd3": {"isomer_shift_mm_per_s": 0.44, "quadrupole_coupling_mm_per_s": -5.25, "Vzz_1e21_V_per_m2": -11.9, "asymmetry": 0.26, "Vzz_axis": "towards a neighbouring Co"}, "Gd4": {"isomer_shift_mm_per_s": 0.49, "quadrupole_coupling_mm_per_s": -2.72, "Vzz_1e21_V_per_m2": -6.18, "asymmetry": 0.45, "Vzz_axis": "towards a neighbouring Co"}, "Gd5": {"isomer_shift_mm_per_s": 0.63, "quadrupole_coupling_mm_per_s": -2.05, "Vzz_1e21_V_per_m2": -4.65, "asymmetry": 0.8, "Vzz_axis": "at 58° to its shortest bond (to I)"}, "Gd6": {"isomer_shift_mm_per_s": 0.5, "quadrupole_coupling_mm_per_s": -2.69, "Vzz_1e21_V_per_m2": -6.1, "asymmetry": 0.73, "Vzz_axis": "towards a neighbouring Co"}, "Gd7": {"isomer_shift_mm_per_s": 0.45, "quadrupole_coupling_mm_per_s": -4.54, "Vzz_1e21_V_per_m2": -10.3, "asymmetry": 0.41, "Vzz_axis": "towards a neighbouring Co"}}, "mean_isomer_shift_mm_per_s": 0.49}, "ground_state": {"method": "r²SCAN+rVV10", "program": "dft", "energy_above_hull_meV_per_atom": 9, "magnetic_order": "ferrimagnetic"}, "notes_on_the_results": {"notes": ["No hyperfine field is given, since in our tests at Eu and Gd its contact part was 3 to 8 times the whole measured field.", "The remaining notes are on the crystal's structure and ground state.", "The crystal's relaxation began in space group R-3 with 20 atoms in the primitive cell, and didn't keep that symmetry.", "The ground state's band edges weren't searched for again with spin–orbit coupling, so its gap with that may be too wide."]}, "run_times": {"this_property": ["r²SCAN+rVV10 single point with electric field gradients (20 atoms, 160 k-points, spin-polarised): 31 min on 16 vCPUs (AMD EPYC)."]}}